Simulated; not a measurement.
{"formula": "La2NiPt6Ge", "space_group": "C2/m", "property": "orbital make-up of the electronic states", "method": {"name": "r²SCAN, with Löwdin's projections of the states", "program": "our DFT code", "known_error": "In our tests on 61 crystals, our DFT code and VASP agreed within 0.05 eV on a centre and 1 point on a share nine times in ten, but another choice of orbitals often changes a share by 10 to 60% of itself, and typically moves a centre by 0.1 eV, or by 0.3 for an early metal's d and 0.7 for a metal's p."}, "notes": ["Our DFT code projects the states on free atoms' orbitals, made orthogonal by Löwdin's method, and our own script averages over energy, so counts and shares are approximate.", "A shell's centre is the mean energy of the middle 80% of its filled states, over all its element's atoms, and its marks are the means around their 10% and 90% points. Its count includes its share of the bonds, so a formally empty shell has one too.", "Energies are from the Fermi level, and states are counted down to −12 eV, or −17 for La 5d, Ge 4s and Ge 4p. A shell may have gaps between its marks, so its centre is a mean and needn't be a level. Weight in a distant band can pull a mark far out, and the centre too.", "Densities of states are of both spins, and are converged to about 5%, except beside narrow peaks and in dips. Those at the Fermi level are averaged over about 0.1 eV, so beside a steep edge they take in its tail.", "The rest of the states lies in shells that aren't named, such as most elements' outer s, or in no orbital, as between the atoms. Most metals' empty p shells aren't projected on, so their neighbours' counts and shares take in part of that weight.", "The d shell of La is wide enough to take in part of the neighbours' states, so its weight in the filled states and at the Fermi level can be too high.", "The f shell of La is empty in the free atom, so its count is mixed in from other states, and its weight in the filled states and at the Fermi level depends much on the projection.", "These states are calculated without spin–orbit coupling, which would split Pt 5d."], "values": {"filled_shells": {"La 5d": {"electrons_per_atom": 1.9, "centre_eV": -3.04, "lower_mark_eV": -5.7, "upper_mark_eV": -0.9}, "La 4f": {"electrons_per_atom": 0.2, "centre_eV": -2.19, "lower_mark_eV": -4.6, "upper_mark_eV": -0.6}, "Ni 3d": {"electrons_per_atom": 8.8, "centre_eV": -1.5, "lower_mark_eV": -3.7, "upper_mark_eV": -0.5}, "Pt 5d": {"electrons_per_atom": 9.0, "centre_eV": -3.3, "lower_mark_eV": -5.3, "upper_mark_eV": -1.3}, "Ge 4s": {"electrons_per_atom": 1.4, "centre_eV": -9.69, "lower_mark_eV": -10.8, "upper_mark_eV": -3.3}, "Ge 4p": {"electrons_per_atom": 2.8, "centre_eV": -4.25, "lower_mark_eV": -7.3, "upper_mark_eV": -0.9}}, "states_at_the_fermi_level_per_eV_per_atom": 0.4, "mean_states_per_eV_per_atom_in_ranges_from_the_fermi_level": {"−1.5 to 0 eV": 0.97, "−0.3 to 0 eV": 0.5, "0 to 0.3 eV": 0.34, "0 to 1.5 eV": 0.48}, "shares_at_the_fermi_level_percent": {"Pt 5d": 35, "Ni 3d": 21, "La 5d": 11, "Ge 4p": 8, "La 4f": 2, "Ge 4s": 1, "the rest": 22}, "states_at_the_fermi_level_per_eV_per_atom_of_its_element": {"La 5d": 0.22, "La 4f": 0.035, "Ni 3d": 0.85, "Pt 5d": 0.23, "Ge 4s": 0.028, "Ge 4p": 0.34}}, "structure": {"cell": {"a": 11.994, "b": 5.427, "c": 8.368, "beta": 132.96}, "sites": [["La", "4i", 0.2615, 0, 0.803], ["Ni", "2a", 0, 0, 0], ["Pt", "4i", 0.2476, 0, 0.386], ["Pt", "8j", -0.002, 0.2457, 0.7451], ["Ge", "2d", 0, 0.5, 0.5]], "relaxed_in": "r²SCAN", "starting_structure": "a calculated one from the Alexandria database"}, "ground_state": {"method": "r²SCAN", "program": "our DFT code", "energy_above_hull_meV_per_atom": 86, "magnetic_order": "none"}, "notes_on_the_results": {"notes": ["Within 1.5 eV of the Fermi level the density of states, per eV and atom and averaged over about 0.1 eV, is highest (1.38) at −1.05 eV. Within 1.5 eV of the Fermi level it is lowest (0.33) at +0.25 eV."]}, "run_times": {"this_property": ["Our DFT code, r²SCAN single point with density of states (10 atoms, 8×8×8 k-mesh, 14×14×14 k-mesh for the density of states): 2.5 min on 16 vCPUs (Intel Xeon)."]}}